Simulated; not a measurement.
{"material": "amorphous SiO₂/largely crystalline HfO₂ with an oxide layer of Ba", "family": "dipole layers between amorphous silica and largely crystalline hafnia", "design": {"dopant": "Ba", "codopant": null, "share": 50}, "added_cations_1e14_per_cm2": {"Ba": 7.26}, "method": "Learned potentials made this structure. NEP89 quenched the two films, and PET-MAD relaxed them, and then, with every mass set to 25 u, melted the middle of the stack at 5000 K, held it at 3200 K for 4.5 ps, cooled it to 1400 K in 9 ps and then to 100 K, and relaxed it. r²SCAN at 500 eV (PAW, Γ point, dipole correction) then relaxed it for up to 12 steps, towards 0.12 eV/Å. Atoms tagged 0 stayed where the potentials put them, and those tagged 2 moved as one body. The undoped stacks' and crystalline oxides' values were calculated beforehand in the DFT code, with the same PAW files. A threshold shift is the vacuum step of a blank, which is the same stack with a layer of HfO₂, less this stack's.", "check_against_measurements": "This method missed its check: for six elements, differences between mean shifts were 0.32 V off, where 0.25 was allowed and predicting no change gives 0.44. That supports a large change's direction, and not its size. The other quantities are unchecked. No measured shift was compared for Ba.", "limits": "There is no silicon channel, gate metal or fixed charge, and the layer was put at the interface by hand. The potentials have no explicit long-range electrostatics. PET-MAD's energies favour large dipoles more than r²SCAN's do, so it probably exaggerates differences between layers. The slab's free faces can set its gap. The melt's height is fixed by an assumed volume for each oxide, which the added thickness mostly repeats.", "note": "This is one small glass. Its step scatters from glass to glass by 0.6 to 1.2 V, depending on the layer, so only the mean of many is a prediction. A state's shares are as the DFT code divides it among the atoms, and another division would give other shares.", "zero_of_the_shifts": "The blank only adds HfO₂ to HfO₂, which should shift nothing, yet its vacuum step lies 0.26 ± 0.05 V from that of the stack with no layer, for an unknown cause. So the zero of these shifts is unsure by about that much, and those from the blank were mostly more negative than the measured ones.", "threshold_shift_of_all_cells_V": {"mean": -1.329, "standard_error": 0.079, "cells": 126, "mean_from_the_stack_with_no_layer": -1.066}, "r2SCAN": {"vacuum_step_hafnia_less_silica_eV": -0.233, "slab_gap_eV": 4.046, "highest_filled_state_shares": {"Si": 0.01, "O": 0.92, "Hf": 0.03, "Ba": 0.04}, "lowest_empty_state_shares": {"Si": 0.23, "O": 0.66, "Hf": 0.03, "Ba": 0.08}, "threshold_shift_V": -1.293, "largest_force_left_eV_per_angstrom": 0.362, "dopants": {"Ba": {"effective_coordination_number": 5.28, "oxygen_bond_angstrom": 2.671, "share_of_its_oxygens_on_Si": 0.55, "share_of_its_oxygens_on_Hf": 0.65}}, "Si_O_Si_bridges": 40, "oxygens_on_one_Si": 16, "O_O_bonds": 0}, "structure_from_the_learned_potentials": {"cell_angstrom": [10.5, 10.5, 30.0], "elements": "Si Si O O Si O Si O Si Si O O O O O O Si O O Si O O Si O O O O O Si O O O O Si O O Si Si O O Si O Si Si O O Si Si O O O O O O Si O O O O O O O Si O O Si O Si Si O O Si O O O Hf Hf O Hf Hf O Hf Hf O O O O O O Hf O O O O O O O O O Hf Hf O O O Hf Hf O O O Hf O O O O Hf O Hf O O Hf Hf O Hf Hf Hf Hf O O O O O Hf O Hf O O O O O Hf O O O Hf Ba O O Ba Ba O Ba O O O O Ba Ba O Ba Ba", "tags": "1010111100011110001000011011000000011001111000111010100111000110000100011122122211121221221112212221211211121222212111221211212111222211212111221111111111111111", "positions_angstrom": [[0.422, 4.057, 11.59], [3.743, 7.962, 6.339], [2.951, 7.516, 18.815], [6.683, 7.696, 8.234], [0.682, 7.016, 11.132], [1.538, 7.737, 9.885], [7.132, 8.716, 10.886], [2.706, 5.588, 9.325], [7.82, 4.75, 7.392], [2.595, 2.684, 7.668], [5.491, 1.182, 6.505], [3.967, 10.4, 13.197], [4.222, 5.181, 13.023], [6.075, 1.509, 13.119], [5.815, 9.596, 10.508], [7.615, 5.301, 8.91], [2.109, 6.927, 8.648], [10.08, 1.79, 8.505], [6.555, 7.126, 10.594], [6.416, 6.373, 9.118], [4.412, 10.348, 8.467], [3.906, 3.559, 7.988], [4.159, 0.345, 6.931], [8.239, 9.562, 10.032], [6.263, 7.229, 14.161], [9.396, 4.462, 7.228], [3.736, 2.58, 12.81], [4.472, 1.162, 10.866], [6.806, 7.455, 6.622], [1.114, 6.364, 7.516], [6.284, 1.548, 9.002], [2.072, 2.208, 9.104], [2.573, 7.153, 5.487], [4.028, 4.717, 9.108], [5.128, 5.672, 8.456], [9.92, 4.021, 12.815], [9.767, 9.089, 9.711], [6.64, 1.864, 7.436], [7.368, 5.939, 6.366], [1.978, 4.208, 12.018], [0.222, 1.327, 16.012], [0.209, 5.486, 10.764], [5.509, 5.546, 18.185], [9.496, 8.738, 6.694], [3.752, 9.564, 6.039], [1.523, 3.654, 6.995], [4.616, 1.223, 12.516], [0.646, 1.551, 9.653], [4.322, 4.145, 10.603], [0.493, 5.216, 5.299], [7.477, 8.728, 12.45], [6.892, 3.44, 7.159], [10.239, 0.695, 14.614], [9.544, 8.254, 8.255], [1.056, 6.641, 5.924], [0.234, 2.538, 10.882], [9.909, 8.031, 10.946], [0.338, 10.402, 9.931], [3.296, 7.754, 7.903], [2.926, 1.389, 6.778], [8.011, 1.134, 7.039], [9.589, 1.16, 17.199], [3.591, 4.038, 12.109], [10.473, 7.84, 5.742], [5.292, 7.533, 6.006], [9.605, 1.288, 7.011], [10.063, 10.273, 6.629], [5.291, 0.434, 9.706], [0.107, 3.94, 6.291], [7.954, 8.522, 6.152], [10.096, 2.412, 5.902], [7.624, 8.116, 14.056], [0.685, 2.877, 15.923], [5.87, 9.269, 20.959], [1.79, 4.05, 22.884], [8.51, 0.548, 24.266], [6.801, 4.118, 20.273], [4.509, 7.554, 22.691], [3.263, 0.551, 24.276], [5.924, 2.3, 23.165], [0.431, 9.228, 21.116], [10.276, 0.449, 20.424], [3.154, 7.311, 16.889], [9.761, 4.053, 22.68], [8.475, 5.096, 20.426], [9.76, 0.552, 22.684], [4.559, 2.304, 24.642], [3.819, 9.337, 16.826], [4.509, 0.554, 22.688], [0.677, 5.801, 23.166], [3.038, 8.938, 20.9], [2.078, 5.426, 16.79], [2.981, 2.319, 21.19], [9.758, 7.552, 22.681], [1.79, 7.553, 22.886], [6.892, 4.626, 18.151], [9.808, 2.303, 24.64], [7.368, 9.302, 24.69], [7.367, 5.796, 24.695], [6.66, 0.808, 19.819], [5.924, 9.301, 23.168], [6.806, 1.243, 17.918], [5.894, 5.836, 21.136], [2.117, 2.301, 24.701], [1.616, 3.724, 17.558], [8.274, 2.67, 17.558], [10.056, 3.762, 18.267], [2.118, 9.301, 24.7], [1.684, 0.408, 19.438], [3.262, 7.551, 24.277], [7.039, 0.55, 22.874], [4.509, 4.058, 22.69], [1.789, 0.551, 22.887], [4.51, 0.511, 19.275], [0.676, 2.3, 23.169], [5.906, 2.34, 21.018], [2.912, 0.38, 17.808], [0.493, 5.885, 21.042], [9.808, 9.297, 24.64], [8.513, 7.547, 24.267], [10.219, 4.134, 20.295], [7.366, 2.298, 24.689], [3.384, 0.443, 20.888], [1.446, 7.552, 20.242], [0.676, 9.3, 23.169], [4.568, 7.569, 20.516], [7.04, 4.051, 22.875], [7.622, 9.414, 15.027], [0.201, 2.293, 21.045], [8.061, 2.55, 19.727], [7.036, 7.549, 22.882], [3.262, 4.051, 24.276], [9.808, 5.798, 24.637], [8.512, 4.048, 24.265], [0.078, 7.773, 18.874], [1.766, 4.121, 19.556], [4.559, 5.802, 24.652], [8.47, 10.352, 19.904], [2.116, 5.801, 24.696], [3.399, 4.196, 20.735], [4.734, 4.464, 19.229], [1.758, 7.815, 15.602], [4.561, 9.303, 24.646], [5.922, 5.798, 23.173], [6.102, 4.782, 14.782], [1.383, 0.253, 16.47], [7.704, 2.925, 15.71], [0.565, 5.653, 14.535], [8.553, 1.874, 13.244], [5.719, 7.006, 18.878], [4.41, 7.661, 12.472], [4.768, 5.868, 16.784], [1.489, 7.238, 12.483], [3.112, 6.168, 20.954], [8.988, 7.296, 14.396], [9.811, 8.783, 16.617], [8.318, 7.648, 20.416], [3.039, 2.292, 17.397], [1.613, 9.649, 13.832], [5.79, 0.385, 15.602]]}, "structure_after_r2SCAN": {"cell_angstrom": [10.5, 10.5, 30.0], "elements": "Si Si O O Si O Si O Si Si O O O O O O Si O O Si O O Si O O O O O Si O O O O Si O O Si Si O O Si O Si Si O O Si Si O O O O O O Si O O O O O O O Si O O Si O Si Si O O Si O O O Hf Hf O Hf Hf O Hf Hf O O O O O O Hf O O O O O O O O O Hf Hf O O O Hf Hf O O O Hf O O O O Hf O Hf O O Hf Hf O Hf Hf Hf Hf O O O O O Hf O Hf O O O O O Hf O O O Hf Ba O O Ba Ba O Ba O O O O Ba Ba O Ba Ba", "tags": "1010111100011110001000011011000000011001111000111010100111000110000100011122122211121221221112212221211211121222212111221211212111222211212111221111111111111111", "positions_angstrom": [[0.474, 4.06, 11.565], [3.743, 7.962, 6.339], [2.293, 7.793, 18.788], [6.683, 7.696, 8.234], [0.63, 6.993, 11.112], [1.592, 7.722, 9.929], [7.051, 8.72, 10.892], [2.706, 5.58, 9.307], [7.82, 4.75, 7.392], [2.595, 2.684, 7.668], [5.491, 1.182, 6.505], [3.42, 10.572, 13.052], [4.194, 5.405, 12.874], [5.9, 1.002, 13.01], [5.751, 9.632, 10.521], [7.615, 5.301, 8.91], [2.109, 6.927, 8.648], [10.08, 1.79, 8.505], [6.488, 7.137, 10.581], [6.416, 6.373, 9.118], [4.412, 10.348, 8.467], [3.906, 3.559, 7.988], [4.159, 0.345, 6.931], [8.172, 9.542, 10.02], [5.541, 7.997, 14.117], [9.396, 4.462, 7.228], [3.994, 2.751, 12.83], [4.328, 1.201, 10.785], [6.806, 7.455, 6.622], [1.114, 6.364, 7.516], [6.284, 1.548, 9.002], [2.072, 2.208, 9.104], [2.573, 7.153, 5.487], [4.028, 4.717, 9.108], [5.128, 5.672, 8.456], [9.944, 4.12, 12.756], [9.704, 9.099, 9.708], [6.64, 1.864, 7.436], [7.368, 5.939, 6.366], [2.046, 4.134, 11.91], [-0.35, 1.629, 15.819], [0.251, 5.462, 10.68], [4.812, 5.848, 18.113], [9.496, 8.738, 6.694], [3.752, 9.564, 6.039], [1.523, 3.654, 6.995], [4.418, 1.2, 12.446], [0.641, 1.55, 9.663], [4.398, 4.158, 10.571], [0.493, 5.216, 5.299], [7.434, 8.707, 12.434], [6.892, 3.44, 7.159], [9.808, 1.092, 14.348], [9.544, 8.254, 8.255], [1.056, 6.641, 5.924], [0.237, 2.535, 10.878], [9.861, 7.991, 10.881], [0.292, 10.393, 9.918], [3.296, 7.754, 7.903], [2.926, 1.389, 6.778], [8.011, 1.134, 7.039], [8.937, 1.414, 16.92], [3.655, 4.143, 12.072], [10.473, 7.84, 5.742], [5.292, 7.533, 6.006], [9.605, 1.288, 7.011], [10.063, 10.273, 6.629], [5.251, 0.467, 9.71], [0.107, 3.94, 6.291], [7.954, 8.522, 6.152], [10.096, 2.412, 5.902], [7.144, 8.316, 14.044], [0.093, 3.187, 15.849], [5.178, 9.481, 20.904], [1.1, 4.289, 22.82], [7.82, 0.788, 24.201], [6.1, 4.38, 20.153], [3.818, 7.794, 22.626], [2.573, 0.79, 24.211], [5.234, 2.539, 23.101], [-0.257, 9.465, 21.056], [9.617, 0.681, 20.367], [2.433, 7.559, 16.859], [9.07, 4.292, 22.615], [7.791, 5.312, 20.304], [9.069, 0.791, 22.619], [3.869, 2.543, 24.577], [3.123, 9.565, 16.726], [3.819, 0.794, 22.623], [-0.014, 6.04, 23.101], [2.361, 9.2, 20.871], [1.418, 5.68, 16.805], [2.294, 2.554, 21.098], [9.068, 7.791, 22.616], [1.099, 7.792, 22.821], [6.185, 4.934, 18.022], [9.117, 2.542, 24.575], [6.677, 9.541, 24.625], [6.676, 6.036, 24.63], [6.013, 1.108, 19.616], [5.234, 9.54, 23.103], [6.178, 1.456, 17.688], [5.191, 6.06, 21.062], [1.426, 2.54, 24.636], [0.956, 3.971, 17.544], [7.677, 2.899, 17.392], [9.396, 3.945, 18.223], [1.427, 9.541, 24.636], [1.013, 0.622, 19.342], [2.571, 7.79, 24.213], [6.348, 0.79, 22.81], [3.819, 4.297, 22.626], [1.099, 0.79, 22.823], [3.868, 0.745, 19.177], [-0.014, 2.54, 23.105], [5.224, 2.597, 20.916], [2.274, 0.645, 17.729], [-0.201, 6.126, 21.004], [9.118, 9.536, 24.576], [7.822, 7.786, 24.202], [9.561, 4.389, 20.252], [6.675, 2.538, 24.624], [2.749, 0.689, 20.811], [0.795, 7.787, 20.239], [-0.015, 9.539, 23.104], [3.9, 7.83, 20.461], [6.349, 4.29, 22.811], [7.501, 9.574, 14.982], [-0.505, 2.532, 20.972], [7.295, 2.795, 19.533], [6.345, 7.788, 22.817], [2.571, 4.29, 24.212], [9.118, 6.037, 24.572], [7.822, 4.287, 24.2], [-0.587, 7.939, 18.877], [1.084, 4.389, 19.532], [3.868, 6.041, 24.587], [7.824, 10.62, 19.748], [1.426, 6.041, 24.632], [2.734, 4.449, 20.69], [4.025, 4.763, 19.129], [0.977, 8.063, 15.627], [3.87, 9.542, 24.582], [5.232, 6.038, 23.108], [5.816, 5.429, 14.905], [0.773, 0.548, 16.347], [7.308, 3.438, 15.567], [-0.147, 5.823, 14.614], [8.035, 2.386, 13.236], [5.076, 7.291, 18.822], [3.95, 7.877, 12.192], [4.09, 6.224, 16.71], [1.291, 7.235, 12.533], [2.417, 6.411, 20.906], [8.009, 7.013, 14.522], [9.279, 9.078, 16.742], [7.641, 7.886, 20.368], [2.373, 2.56, 17.406], [1.1, 9.855, 13.827], [5.279, 0.096, 15.449]]}, "run_times": ["melt and quench of 2 cells with the learned potential PET-MAD, 64 runs (160 atoms): 2,282 to 7,462 s each on 4 vCPUs (AMD EPYC, Intel Xeon).", "r²SCAN relaxation, 126 runs (160 atoms): 100 to 864 s each on 16 vCPUs (AMD EPYC, Intel Xeon).", "HSE06 single point, 4 runs (160 atoms): 441 to 710 s each on 16 vCPUs (AMD EPYC, Intel Xeon)."]}